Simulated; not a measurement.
{"material": "amorphous Sc₀.₇Si₀.₃O₁.₆₅ on Si", "family": "amorphous insulators on silicon, germanium and other cubic channels", "design": {"channel": "Si", "host": "Sc", "guest": "Si", "share": 0.3, "nitrogen": 0}, "what": "one periodic stack of amorphous Sc₀.₇Si₀.₃O₁.₆₅ and Si(001), with two interfaces", "formula": "Sc32O92Si102", "method": "A stack is periodic, with two abrupt interfaces on Si(001), and has no native oxide, interlayer, hydrogen or fixed charge. The insulator has just enough extra anions to take the electrons of the faces' cut bonds. The insulator was melted and quenched between the faces by the learned potential PET-MAD, with every mass set to 25 u, under restraints that keep the channel whole, its back bonds free of anions, the anions apart and the film unpolarised. Then r²SCAN relaxed it for up to about eight steps at one k-point, with the channel's inner planes held, and lined up the two sides by the potentials at their atoms. The insulator's edges are medians over 6 cells of the glass alone, which PET-MAD quenched and r²SCAN relaxed. They are from PBE0 with 1/ε∞ of exact exchange, in one snapshot of PET-MAD's zero-point and 300 K vibrations. The channel's edges are HSE06's at r²SCAN's lattice, with the valence edge raised as spin–orbit coupling raises r²SCAN's. The code is our DFT code, but for the channel's lattice and spin–orbit shift and the glass's ε∞, which are VASP's.", "check_against_measurements": {"summary": "This method failed its check, against internal photoemission from one group on 12 channels and photoemission from seven groups on silicon. Between channels, a change in the insulator's conduction edge over the channel's valence edge was 0.68 eV off (root mean square), where 0.5 was allowed and predicting no change gives 0.70. A change of insulator was 0.69 eV off for electrons, against 0.64, and 0.87 for holes, against 0.92. Without silica, both were about twice as far off as predicting no change. Against internal photoemission, the conduction edges of insulators other than silica lay 0.5 eV too low on silicon, on average, and 0.5 eV too high on germanium. Barriers for holes were 0.7 eV too high on average, and Al₂O₃'s and HfO₂'s on silicon 0.9 to 2.3 eV too high. Nine of the alloy channels weren't compared, SiGe among them. The channel's gap, which the barrier for electrons subtracts, is unchecked, as are the density, the permittivity and the bonds.", "properties": {}}, "caveats": ["The potential feels no long-range field, and it sets where the ions near the interface end up, and so the interface's dipole. Melting eight pairs again in r²SCAN moved their mean barriers by up to 0.7 eV, and the standard errors leave that out.", "A stack has a gap if r²SCAN gives it over 0.3 eV at its one k-point. The others are averaged in, and the mean is unsound if they are the majority.", "By our own rule, a cell is partly crystallised if its cations' strongest Bragg peak is over half a perfect crystal's. Glassy ones have 0.15 to 0.4 of it, and some lie between.", "The hybrid's gaps of these glasses can miss those of real films by about 2 eV either way. Silica's is 9.9 eV against a measured 8.9 (Afanas'ev and Stesmans, 2000)."], "against_photoemission": "This very pair wasn't compared. In the check's Sc₂O₃ on Si, the insulator's conduction edge over the channel's valence edge is 0.33 eV below one group's measured value, and the barrier for holes is 0.51 eV above what follows from that group's gap of the insulator. This design may miss by another amount.", "this_stack": {"electron_barrier_ev": 1.799, "hole_barrier_ev": 3.923, "r2scan_gap_at_one_k_point_ev": 1.299}, "mean_of_all_stacks": {"electron_barrier_ev": 2.138, "hole_barrier_ev": 3.585, "percent_with_a_gap": 100.0}, "partly_crystallised": false, "strongest_bragg_peak_of_the_cations": 0.236, "mean_atom_of_the_channel_faces": {"bonds_to_insulator_anions": 2.0, "bonds_to_insulator_cations": 0.0, "bonds_along_the_face": 0.0, "share_with_under_four_bonds": 0.0}, "largest_force_left_ev_angstrom": 0.154, "quench_ps": 13.8, "structure_from_learned_potential": {"lattice_angstrom": [[10.88, 0.0, 0.0], [0.0, 10.88, 0.0], [0.0, 0.0, 31.597]], "sites_fractional": [["Si", 0.0412, 0.0242, 0.4258], ["Si", 0.2381, 0.2376, 0.4267], ["Si", 0.9876, 0.4746, 0.4288], ["Si", 0.2846, 0.7672, 0.4304], ["Si", 0.4757, 0.9982, 0.434], ["Si", 0.773, 0.2702, 0.4268], ["Si", 0.5378, 0.5059, 0.4325], ["Si", 0.7452, 0.7199, 0.4366], ["Si", 0.1269, 0.3742, 0.3849], ["Si", 0.3773, 0.1262, 0.385], ["Si", 0.1396, 0.8726, 0.3862], ["Si", 0.3872, 0.6177, 0.3906], ["Si", 0.6328, 0.3738, 0.384], ["Si", 0.8813, 0.1216, 0.3881], ["Si", 0.6321, 0.8787, 0.3963], ["Si", 0.8826, 0.6253, 0.3886], ["Si", 0.9998, 0.2491, 0.3434], ["Si", 0.2537, 0.0016, 0.3424], ["Si", 0.0039, 0.752, 0.3453], ["Si", 0.2546, 0.5036, 0.3453], ["Si", 0.5022, 0.2515, 0.3435], ["Si", 0.7496, 0.9974, 0.3472], ["Si", 0.507, 0.7534, 0.3477], ["Si", 0.7551, 0.5055, 0.3435], ["Si", 0.125, 0.125, 0.3013], ["Si", 0.375, 0.375, 0.3013], ["Si", 0.125, 0.625, 0.3013], ["Si", 0.375, 0.875, 0.3013], ["Si", 0.625, 0.125, 0.3013], ["Si", 0.875, 0.375, 0.3013], ["Si", 0.625, 0.625, 0.3013], ["Si", 0.875, 0.875, 0.3013], ["Si", 0.0, 0.0, 0.2582], ["Si", 0.25, 0.25, 0.2582], ["Si", 0.0, 0.5, 0.2582], ["Si", 0.25, 0.75, 0.2582], ["Si", 0.5, 0.0, 0.2582], ["Si", 0.75, 0.25, 0.2582], ["Si", 0.5, 0.5, 0.2582], ["Si", 0.75, 0.75, 0.2582], ["Si", 0.125, 0.375, 0.2152], ["Si", 0.375, 0.125, 0.2152], ["Si", 0.125, 0.875, 0.2152], ["Si", 0.375, 0.625, 0.2152], ["Si", 0.625, 0.375, 0.2152], ["Si", 0.875, 0.125, 0.2152], ["Si", 0.625, 0.875, 0.2152], ["Si", 0.875, 0.625, 0.2152], ["Si", 0.0, 0.25, 0.1722], ["Si", 0.25, 0.0, 0.1722], ["Si", 0.0, 0.75, 0.1722], ["Si", 0.25, 0.5, 0.1722], ["Si", 0.5, 0.25, 0.1722], ["Si", 0.75, 0.0, 0.1722], ["Si", 0.5, 0.75, 0.1722], ["Si", 0.75, 0.5, 0.1722], ["Si", 0.125, 0.125, 0.1291], ["Si", 0.375, 0.375, 0.1291], ["Si", 0.125, 0.625, 0.1291], ["Si", 0.375, 0.875, 0.1291], ["Si", 0.625, 0.125, 0.1291], ["Si", 0.875, 0.375, 0.1291], ["Si", 0.625, 0.625, 0.1291], ["Si", 0.875, 0.875, 0.1291], ["Si", 0.0002, 0.9976, 0.0855], ["Si", 0.2477, 0.2549, 0.0851], ["Si", 0.9956, 0.5022, 0.0847], ["Si", 0.2509, 0.7535, 0.0848], ["Si", 0.4963, 0.0005, 0.0842], ["Si", 0.7458, 0.2566, 0.0866], ["Si", 0.4953, 0.5024, 0.0854], ["Si", 0.7509, 0.7525, 0.0848], ["Si", 0.1225, 0.38, 0.0414], ["Si", 0.3695, 0.1307, 0.0407], ["Si", 0.1263, 0.8759, 0.0398], ["Si", 0.3749, 0.6288, 0.0411], ["Si", 0.6222, 0.3828, 0.0417], ["Si", 0.8713, 0.1286, 0.0466], ["Si", 0.6244, 0.875, 0.0412], ["Si", 0.8751, 0.63, 0.0394], ["Si", 0.0041, 0.2369, 0.0023], ["Si", 0.2167, 0.0356, 0.998], ["Si", 0.0273, 0.7276, 0.9956], ["Si", 0.234, 0.5196, 0.9979], ["Si", 0.5217, 0.2327, 0.0003], ["Si", 0.7341, 0.025, 0.0022], ["Si", 0.515, 0.7368, 0.9964], ["Si", 0.7219, 0.5302, 0.9979], ["O", 0.352, 0.2093, 0.5525], ["O", 0.1381, 0.4234, 0.8244], ["O", 0.3482, 0.5048, 0.863], ["O", 0.8576, 0.465, 0.525], ["O", 0.601, 0.1134, 0.8185], ["O", 0.9272, 0.7255, 0.7553], ["Sc", 0.4104, 0.325, 0.6018], ["Sc", 0.4153, 0.6853, 0.8594], ["O", 0.3945, 0.4307, 0.7345], ["Sc", 0.7947, 0.339, 0.753], ["O", 0.8006, 0.4317, 0.6109], ["O", 0.8453, 0.9131, 0.8637], ["O", 0.0812, 0.5213, 0.5586], ["O", 0.2159, 0.9666, 0.5267], ["O", 0.0663, 0.0349, 0.8938], ["Si", 0.2098, 0.0823, 0.9023], ["O", 0.5756, 0.0629, 0.9051], ["O", 0.0496, 0.8026, 0.5332], ["O", 0.2498, 0.7596, 0.8658], ["O", 0.0651, 0.8652, 0.8134], ["Sc", 0.8353, 0.0419, 0.574], ["O", 0.3122, 0.0192, 0.8733], ["Si", 0.5533, 0.2522, 0.8203], ["Sc", 0.8684, 0.7602, 0.8142], ["O", 0.1377, 0.132, 0.4412], ["O", 0.0981, 0.2872, 0.5364], ["Sc", 0.296, 0.5117, 0.7985], ["O", 0.7966, 0.5865, 0.8161], ["O", 0.1067, 0.7089, 0.6188], ["O", 0.0173, 0.2261, 0.6142], ["O", 0.6333, 0.598, 0.5773], ["O", 0.8017, 0.7294, 0.4846], ["O", 0.4684, 0.8532, 0.752], ["O", 0.934, 0.2855, 0.9599], ["O", 0.0561, 0.5225, 0.4717], ["O", 0.9527, 0.3434, 0.789], ["Sc", 0.2601, 0.05, 0.6776], ["O", 0.3463, 0.4866, 0.6326], ["O", 0.658, 0.7045, 0.7385], ["Si", 0.0395, 0.5046, 0.6955], ["Sc", 0.9272, 0.9296, 0.9211], ["O", 0.2527, 0.7159, 0.4772], ["Sc", 0.8096, 0.616, 0.714], ["O", 0.6184, 0.6313, 0.9824], ["O", 0.5316, 0.2133, 0.64], ["O", 0.2025, 0.0098, 0.6205], ["Sc", 0.9537, 0.3691, 0.5694], ["O", 0.8021, 0.2343, 0.5585], ["Sc", 0.6318, 0.5489, 0.7882], ["O", 0.2412, 0.8758, 0.7112], ["O", 0.2072, 0.3058, 0.7593], ["Sc", 0.103, 0.7281, 0.7368], ["O", 0.2981, 0.4574, 0.9576], ["Sc", 0.952, 0.4879, 0.8374], ["O", 0.3811, 0.8816, 0.4467], ["Sc", 0.4519, 0.245, 0.503], ["O", 0.4108, 0.7081, 0.687], ["Si", 0.7934, 0.048, 0.7421], ["O", 0.1291, 0.6212, 0.9843], ["Sc", 0.5525, 0.1116, 0.691], ["O", 0.4633, 0.6117, 0.8036], ["O", 0.4368, 0.9644, 0.6793], ["O", 0.8554, 0.6933, 0.5703], ["Sc", 0.4965, 0.55, 0.5363], ["O", 0.9152, 0.4412, 0.7131], ["O", 0.0162, 0.6641, 0.8469], ["O", 0.984, 0.6411, 0.6817], ["O", 0.2007, 0.6778, 0.7913], ["O", 0.7263, 0.255, 0.9166], ["Sc", 0.2293, 0.5865, 0.5953], ["O", 0.4534, 0.8043, 0.9567], ["Si", 0.3545, 0.2919, 0.749], ["Sc", 0.1808, 0.1447, 0.5682], ["O", 0.2965, 0.3058, 0.4687], ["O", 0.1073, 0.1679, 0.6857], ["O", 0.3303, 0.4798, 0.5478], ["Sc", 0.4301, 0.9375, 0.9118], ["O", 0.2276, 0.2286, 0.9055], ["O", 0.5258, 0.4446, 0.4809], ["Sc", 0.3402, 0.3685, 0.9059], ["O", 0.6692, 0.9607, 0.7308], ["O", 0.6255, 0.1267, 0.9914], ["Si", 0.6988, 0.5415, 0.6203], ["O", 0.9005, 0.4014, 0.887], ["Sc", 0.6996, 0.7595, 0.5407], ["O", 0.3879, 0.1808, 0.7164], ["Sc", 0.7213, 0.3508, 0.5181], ["Si", 0.1384, 0.7452, 0.8331], ["Si", 0.0679, 0.9406, 0.5156], ["O", 0.7823, 0.1204, 0.6325], ["O", 0.4837, 0.0805, 0.4766], ["O", 0.9822, 0.7867, 0.9518], ["Si", 0.5861, 0.2098, 0.9114], ["O", 0.9015, 0.0045, 0.7111], ["O", 0.6981, 0.2384, 0.4697], ["Sc", 0.4478, 0.531, 0.6814], ["O", 0.6371, 0.6158, 0.4395], ["Sc", 0.6942, 0.2726, 0.6128], ["O", 0.0106, 0.042, 0.5477], ["O", 0.8787, 0.3733, 0.4401], ["O", 0.6939, 0.4785, 0.7343], ["Sc", 0.9575, 0.6306, 0.5225], ["O", 0.5229, 0.838, 0.8696], ["O", 0.2992, 0.7467, 0.5708], ["O", 0.2516, 0.2492, 0.6263], ["Sc", 0.1557, 0.8562, 0.5892], ["O", 0.0954, 0.4177, 0.6576], ["O", 0.0052, 0.9536, 0.4696], ["Si", 0.8358, 0.353, 0.9289], ["O", 0.9433, 0.9197, 0.6202], ["O", 0.2621, 0.0111, 0.9487], ["O", 0.1465, 0.5496, 0.7271], ["Sc", 0.3539, 0.8178, 0.5161], ["Sc", 0.9232, 0.7359, 0.6261], ["O", 0.6832, 0.8399, 0.8024], ["O", 0.1018, 0.1293, 0.988], ["O", 0.8452, 0.0485, 0.7896], ["Sc", 0.9474, 0.0694, 0.657], ["Sc", 0.9929, 0.0284, 0.8292], ["O", 0.516, 0.725, 0.5178], ["Si", 0.0985, 0.3021, 0.7966], ["O", 0.7281, 0.1797, 0.7262], ["O", 0.519, 0.2832, 0.8714], ["O", 0.6517, 0.354, 0.8027], ["Si", 0.1196, 0.2719, 0.6486], ["O", 0.493, 0.2674, 0.9488], ["O", 0.4214, 0.2759, 0.7954], ["O", 0.5912, 0.4639, 0.6448], ["O", 0.7731, 0.466, 0.9548], ["Sc", 0.6566, 0.9634, 0.8502], ["O", 0.5652, 0.341, 0.5569], ["O", 0.7587, 0.6475, 0.6508], ["O", 0.717, 0.9297, 0.5535], ["Si", 0.3903, 0.8415, 0.7074], ["Sc", 0.1822, 0.4256, 0.5114], ["O", 0.8011, 0.9881, 0.9589], ["Si", 0.6172, 0.8366, 0.7564], ["O", 0.0973, 0.1658, 0.8147]]}, "structure_after_r2scan": {"lattice_angstrom": [[10.88, 0.0, 0.0], [0.0, 10.88, 0.0], [0.0, 0.0, 31.597]], "sites_fractional": [["Si", 0.042, 0.0194, 0.4258], ["Si", 0.2355, 0.2329, 0.4269], ["Si", 0.9838, 0.4744, 0.4274], ["Si", 0.285, 0.7665, 0.4309], ["Si", 0.4746, 0.9973, 0.4359], ["Si", 0.7771, 0.2658, 0.4263], ["Si", 0.5386, 0.5001, 0.4335], ["Si", 0.7423, 0.7158, 0.4384], ["Si", 0.1276, 0.3736, 0.3854], ["Si", 0.378, 0.1242, 0.386], ["Si", 0.1409, 0.8702, 0.3862], ["Si", 0.3876, 0.6153, 0.3919], ["Si", 0.6336, 0.3698, 0.3847], ["Si", 0.8836, 0.1177, 0.388], ["Si", 0.6321, 0.8777, 0.3985], ["Si", 0.8793, 0.6262, 0.3888], ["Si", 0.0001, 0.2482, 0.3435], ["Si", 0.2537, 0.0013, 0.3425], ["Si", 0.003, 0.7512, 0.3451], ["Si", 0.255, 0.5033, 0.3454], ["Si", 0.5015, 0.2503, 0.3436], ["Si", 0.7489, 0.9958, 0.3473], ["Si", 0.5069, 0.7525, 0.3485], ["Si", 0.7533, 0.5039, 0.3436], ["Si", 0.125, 0.125, 0.3013], ["Si", 0.375, 0.375, 0.3013], ["Si", 0.125, 0.625, 0.3013], ["Si", 0.375, 0.875, 0.3013], ["Si", 0.625, 0.125, 0.3013], ["Si", 0.875, 0.375, 0.3013], ["Si", 0.625, 0.625, 0.3013], ["Si", 0.875, 0.875, 0.3013], ["Si", 0.0, 0.0, 0.2582], ["Si", 0.25, 0.25, 0.2582], ["Si", 0.0, 0.5, 0.2582], ["Si", 0.25, 0.75, 0.2582], ["Si", 0.5, 0.0, 0.2582], ["Si", 0.75, 0.25, 0.2582], ["Si", 0.5, 0.5, 0.2582], ["Si", 0.75, 0.75, 0.2582], ["Si", 0.125, 0.375, 0.2152], ["Si", 0.375, 0.125, 0.2152], ["Si", 0.125, 0.875, 0.2152], ["Si", 0.375, 0.625, 0.2152], ["Si", 0.625, 0.375, 0.2152], ["Si", 0.875, 0.125, 0.2152], ["Si", 0.625, 0.875, 0.2152], ["Si", 0.875, 0.625, 0.2152], ["Si", 0.0, 0.25, 0.1722], ["Si", 0.25, 0.0, 0.1722], ["Si", 0.0, 0.75, 0.1722], ["Si", 0.25, 0.5, 0.1722], ["Si", 0.5, 0.25, 0.1722], ["Si", 0.75, 0.0, 0.1722], ["Si", 0.5, 0.75, 0.1722], ["Si", 0.75, 0.5, 0.1722], ["Si", 0.125, 0.125, 0.1291], ["Si", 0.375, 0.375, 0.1291], ["Si", 0.125, 0.625, 0.1291], ["Si", 0.375, 0.875, 0.1291], ["Si", 0.625, 0.125, 0.1291], ["Si", 0.875, 0.375, 0.1291], ["Si", 0.625, 0.625, 0.1291], ["Si", 0.875, 0.875, 0.1291], ["Si", 0.0002, 0.9971, 0.086], ["Si", 0.2468, 0.2543, 0.0853], ["Si", 0.9956, 0.5013, 0.0848], ["Si", 0.2507, 0.7528, 0.085], ["Si", 0.496, 0.0002, 0.0848], ["Si", 0.7448, 0.2566, 0.0869], ["Si", 0.4947, 0.5024, 0.0858], ["Si", 0.7516, 0.7509, 0.0852], ["Si", 0.1207, 0.3778, 0.0414], ["Si", 0.3662, 0.1271, 0.0409], ["Si", 0.1237, 0.8736, 0.0401], ["Si", 0.3733, 0.6269, 0.0413], ["Si", 0.6188, 0.3804, 0.0419], ["Si", 0.869, 0.126, 0.0476], ["Si", 0.6233, 0.8731, 0.0426], ["Si", 0.8727, 0.6262, 0.0394], ["Si", 0.0007, 0.2336, 0.0037], ["Si", 0.2127, 0.0327, 0.9984], ["Si", 0.0252, 0.7241, 0.9966], ["Si", 0.2323, 0.5174, 0.9986], ["Si", 0.5187, 0.2279, 0.0012], ["Si", 0.7316, 0.022, 0.0038], ["Si", 0.5143, 0.7364, 0.9984], ["Si", 0.7176, 0.5268, 0.9984], ["O", 0.3373, 0.2068, 0.5588], ["O", 0.139, 0.4102, 0.8267], ["O", 0.3424, 0.5046, 0.862], ["O", 0.8494, 0.4517, 0.5265], ["O", 0.6005, 0.1006, 0.8186], ["O", 0.9298, 0.7169, 0.7596], ["Sc", 0.4229, 0.2975, 0.6081], ["Sc", 0.3969, 0.6834, 0.8512], ["O", 0.3972, 0.4102, 0.7295], ["Sc", 0.8022, 0.319, 0.7545], ["O", 0.808, 0.415, 0.6137], ["O", 0.8413, 0.9077, 0.8647], ["O", 0.0758, 0.5084, 0.5578], ["O", 0.209, 0.9602, 0.5291], ["O", 0.0613, 0.0324, 0.8946], ["Si", 0.2048, 0.082, 0.9025], ["O", 0.5663, 0.0521, 0.9055], ["O", 0.0429, 0.7935, 0.5343], ["O", 0.2418, 0.7624, 0.8756], ["O", 0.0659, 0.8522, 0.816], ["Sc", 0.8329, 0.0216, 0.576], ["O", 0.305, 0.0189, 0.8726], ["Si", 0.5568, 0.2409, 0.8215], ["Sc", 0.8669, 0.7501, 0.8176], ["O", 0.1372, 0.1268, 0.4424], ["O", 0.0877, 0.2772, 0.531], ["Sc", 0.2914, 0.4972, 0.7969], ["O", 0.7983, 0.5748, 0.8176], ["O", 0.1032, 0.6898, 0.6179], ["O", 0.0575, 0.2364, 0.613], ["O", 0.6327, 0.5804, 0.5816], ["O", 0.7977, 0.7222, 0.4873], ["O", 0.4735, 0.8361, 0.7522], ["O", 0.9276, 0.2818, 0.9617], ["O", 0.0466, 0.5231, 0.4717], ["O", 0.9554, 0.3253, 0.7923], ["Sc", 0.2664, 0.0515, 0.6787], ["O", 0.3563, 0.4709, 0.6264], ["O", 0.6643, 0.6868, 0.7403], ["Si", 0.0559, 0.4975, 0.7035], ["Sc", 0.9232, 0.9266, 0.923], ["O", 0.2474, 0.716, 0.4776], ["Sc", 0.8211, 0.6009, 0.7178], ["O", 0.6171, 0.6311, 0.9832], ["O", 0.5487, 0.1853, 0.6429], ["O", 0.1753, 0.0014, 0.6271], ["Sc", 0.9544, 0.36, 0.5681], ["O", 0.7973, 0.2177, 0.5609], ["Sc", 0.6352, 0.5311, 0.7886], ["O", 0.2415, 0.8546, 0.717], ["O", 0.2136, 0.2958, 0.7619], ["Sc", 0.1089, 0.7273, 0.7454], ["O", 0.2962, 0.457, 0.9575], ["Sc", 0.9518, 0.4759, 0.8396], ["O", 0.3818, 0.879, 0.4491], ["Sc", 0.4383, 0.2405, 0.5065], ["O", 0.4106, 0.693, 0.6872], ["Si", 0.8038, 0.0273, 0.7394], ["O", 0.128, 0.6193, 0.9847], ["Sc", 0.5568, 0.0888, 0.6957], ["O", 0.4632, 0.5883, 0.7998], ["O", 0.4318, 0.9486, 0.6808], ["O", 0.8522, 0.6763, 0.5727], ["Sc", 0.4941, 0.5324, 0.5382], ["O", 0.9299, 0.4323, 0.7188], ["O", 0.0165, 0.6527, 0.8506], ["O", 0.0016, 0.6321, 0.6878], ["O", 0.2193, 0.6761, 0.8017], ["O", 0.7209, 0.2449, 0.9182], ["Sc", 0.2295, 0.5767, 0.5916], ["O", 0.4527, 0.808, 0.9593], ["Si", 0.3605, 0.2784, 0.75], ["Sc", 0.1625, 0.1409, 0.5638], ["O", 0.2904, 0.2984, 0.4705], ["O", 0.1024, 0.1595, 0.6897], ["O", 0.319, 0.488, 0.5402], ["Sc", 0.415, 0.9244, 0.9112], ["O", 0.2221, 0.2284, 0.9058], ["O", 0.5263, 0.433, 0.4819], ["Sc", 0.335, 0.3688, 0.906], ["O", 0.6762, 0.9409, 0.7301], ["O", 0.6238, 0.1235, 0.9921], ["Si", 0.7031, 0.522, 0.623], ["O", 0.8937, 0.3911, 0.8881], ["Sc", 0.6932, 0.7433, 0.5445], ["O", 0.3976, 0.1585, 0.7223], ["Sc", 0.7161, 0.333, 0.5189], ["Si", 0.1376, 0.7387, 0.8408], ["Si", 0.0638, 0.9295, 0.5157], ["O", 0.8161, 0.1115, 0.6339], ["O", 0.4792, 0.0804, 0.4791], ["O", 0.9786, 0.7835, 0.9528], ["Si", 0.5807, 0.199, 0.9127], ["O", 0.9086, 0.9779, 0.7079], ["O", 0.7086, 0.2265, 0.4698], ["Sc", 0.4474, 0.5167, 0.6788], ["O", 0.6359, 0.6103, 0.4432], ["Sc", 0.7121, 0.2528, 0.6177], ["O", 0.0019, 0.0323, 0.5473], ["O", 0.8788, 0.3716, 0.4399], ["O", 0.7064, 0.4608, 0.736], ["Sc", 0.9482, 0.6221, 0.5224], ["O", 0.5092, 0.8275, 0.8675], ["O", 0.2924, 0.744, 0.5728], ["O", 0.283, 0.2283, 0.6469], ["Sc", 0.1439, 0.8463, 0.5916], ["O", 0.1202, 0.4101, 0.6674], ["O", 0.0059, 0.9459, 0.4694], ["Si", 0.8282, 0.3455, 0.9305], ["O", 0.9465, 0.8961, 0.618], ["O", 0.2572, 0.0103, 0.9485], ["O", 0.1543, 0.5439, 0.7389], ["Sc", 0.352, 0.8069, 0.5177], ["Sc", 0.9246, 0.7147, 0.6282], ["O", 0.6828, 0.8281, 0.8036], ["O", 0.0979, 0.1266, 0.9882], ["O", 0.8561, 0.0313, 0.7867], ["Sc", 0.9763, 0.0435, 0.6561], ["Sc", 0.9927, 0.0179, 0.8305], ["O", 0.5118, 0.7098, 0.5222], ["Si", 0.1023, 0.2882, 0.7991], ["O", 0.7373, 0.1597, 0.725], ["O", 0.5192, 0.2733, 0.8716], ["O", 0.6601, 0.3372, 0.8038], ["Si", 0.1394, 0.2657, 0.6553], ["O", 0.4878, 0.2596, 0.9493], ["O", 0.4274, 0.2746, 0.7965], ["O", 0.597, 0.4412, 0.6478], ["O", 0.7649, 0.461, 0.9548], ["Sc", 0.6477, 0.9506, 0.8521], ["O", 0.5541, 0.3281, 0.5572], ["O", 0.7666, 0.6242, 0.6545], ["O", 0.7057, 0.9118, 0.5608], ["Si", 0.3884, 0.825, 0.7089], ["Sc", 0.1731, 0.4233, 0.5074], ["O", 0.7966, 0.9842, 0.96], ["Si", 0.6219, 0.8195, 0.757], ["O", 0.1039, 0.1512, 0.8162]]}, "definitions": "The barrier for holes is the channel's valence edge less the insulator's, and that for electrons is the insulator's conduction edge less the channel's. By our own rule, the glass's valence edge passes over one filled level for every 20 anions, which in oxides usually puts it 0.2 to 0.7 eV under the highest, and with nitrogen can put it further. Its conduction edge passes over up to as many empty levels that are spread over fewer than ten atoms.", "run_times": ["r²SCAN and HSE06 on the channel's crystal in our DFT code (8 atoms): 26 s on 16 vCPUs (Intel Xeon).", "melt, quench and vibrations of the glass with PET-MAD, 6 runs (106 atoms): 912 to 1,011 s each on 4 vCPUs (Intel Xeon).", "r²SCAN relaxation of the glass in our DFT code, 6 runs (106 atoms): 208 to 504 s each on 16 vCPUs (AMD EPYC, Intel Xeon).", "levels of the glass in our DFT code, once with HSE06 and twice with dielectric-dependent PBE0, 6 runs (106 atoms): 251 to 939 s each on 16 vCPUs (AMD EPYC, Intel Xeon).", "melt and quench of the insulator on the channel with PET-MAD, 10 runs (226 atoms): 924 to 1,342 s each on 16 vCPUs (AMD EPYC).", "r²SCAN relaxation of the stack in our DFT code, 10 runs (226 atoms): 119 to 184 s each on 16 vCPUs (AMD EPYC, Intel Xeon)."]}